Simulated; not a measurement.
{"formula": "IrPd3Ge4", "space_group": "Pm", "property": "Mössbauer parameters", "of": {"nucleus": "193Ir"}, "method": {"name": "r²SCAN", "program": "dft", "known_error": "These runs use's own PAW data, which differ from the ground state's."}, "notes": ["Spin–orbit coupling is left out, which can move the gradients at and beside Ir. In our tests it moved some heavy elements' by next to nothing, and Bi's in Bi₂Se₃ by over half."], "structure": {"cell": {"a": 5.708, "b": 3.573, "c": 6.258, "beta": 90.2}, "sites": [["Ir", "1a", 0, 0, 0], ["Pd", "1a", 0.4972, 0, 0.1191], ["Pd", "1b", 0.0032, 0.5, 0.6126], ["Pd", "1b", 0.5013, 0.5, 0.5036], ["Ge", "1a", 0.3123, 0, 0.7333], ["Ge", "1a", 0.8196, 0, 0.3821], ["Ge", "1b", 0.1796, 0.5, 0.225], ["Ge", "1b", 0.7007, 0.5, 0.8937]], "relaxed_in": "r²SCAN", "starting_structure": "a calculated one from the Open Quantum Materials Database"}, "values": {"sites": {"Ir": {"isomer_shift_mm_per_s": -0.5, "quadrupole_splitting_mm_per_s": -1.54, "Vzz_1e21_V_per_m2": -9.24, "asymmetry": 0.7, "Vzz_axis": "at 65° to its shortest bond (to Ge)"}}}, "ground_state": {"method": "r²SCAN", "program": "dft", "energy_above_hull_meV_per_atom": 0, "magnetic_order": "none"}, "notes_on_the_results": {"notes": ["The parameters are for atoms at rest. Velocities are for the γ ray of 73 keV. The splitting has the sign of eQVzz, for the ground level's tabulated quadrupole moment Q of +751 mb (Stone, IAEA, INDC(NDS)-0833, 2021).", "By Löwdin's projections in the DFT code, Ir's d orbitals hold 8.11 electrons, and dxy + dx²−y² − (dxz + dyz)/2 − dz² is 0.00, with z along the axis of Vzz. These counts move charge from anions to cations, so they compare only between sites with like neighbours, and to about 0.03 electron. A positive imbalance makes Vzz more positive, but uneven p orbitals, which aren't counted, often outweigh it.", "The isomer shift is against Ir metal, from the density at the nucleus by a straight line that is fitted to the measured shifts of 7 sites. So few sites make the known error itself unsure, and five of them are complex ions, which we calculated in salts of our own choice."]}, "run_times": {"this_property": ["r²SCAN single point with electric field gradients (8 atoms, 2,880 k-points): 1.8 min on 16 vCPUs (Intel Xeon).", "r²SCAN single point with electric field gradients on a coarser k-mesh as a check (8 atoms, 1,430 k-points): 3.2 min on 4 vCPUs (Intel Xeon).", "r²SCAN single point (8 atoms, 672 k-points): 27 s on 16 vCPUs (AMD EPYC).", "Together these used 50 vCPU-minutes."]}}